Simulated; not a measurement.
{"formula": "KSc2F7", "space_group": "Cmmm", "property": "point defect", "of": {"defect": "interstitial F"}, "method": {"name": "HSE06 supercell at one k-point, with the atoms held where r²SCAN left them after a search in PBEsol, and corrected for its size", "program": "VASP 6.6.1, with our DFT code for the band gap and the permittivities, and pydefect 0.10.1 for the correction"}, "notes": ["Charges from +1 to −1 were calculated, in a supercell of 60 atoms whose images lie 10.2 Å apart. There, at one mean-value k-point, away from Γ, VASP relaxed nine defect structures with PBEsol, and then, with r²SCAN, the best at each charge that the defect held. A relaxation stops, often at its first step in the second functional, once it is predicted to gain under 4 meV more in the first or 8 meV in the second, and that gain is counted. One that runs out of steps may have up to 50 meV left. The size correction (after Kumagai and Oba) uses a static permittivity of 7.5 to 11.6 by axis.", "Each charge's spin was chosen at a k-point that splits degenerate levels, and in PBEsol unless another came close there, so a higher one may be the true one. Only its likeliest places were calculated, so a lower one may have been missed. Only the nearest neighbours are listed, so longer bonds may be left out.", "The remaining notes are on the crystal's structure and ground state.", "The gap of a halide in r²SCAN is typically 25 to 35% too narrow, by our tests."], "caution": "Some of these results are doubtful; see the notes after them.", "values": {"host_band_gap_eV": 8.34, "stable_charges": [1, 0, -1], "transition_levels": [{"charges": "+1/0", "above_valence_band_eV": 0.5, "below_conduction_band_eV": 7.84}, {"charges": "0/-1", "above_valence_band_eV": 2.13, "below_conduction_band_eV": 6.21}]}, "structure": {"cell": {"a": 6.525, "b": 10.59, "c": 4.043}, "sites": [["K", "2a", 0, 0, 0], ["Sc", "4j", 0, 0.3068, 0.5], ["F", "2c", 0.5, 0, 0.5], ["F", "4i", 0, 0.2968, 0], ["F", "8q", 0.1893, 0.1444, 0.5]], "relaxed_in": "r²SCAN", "starting_structure": "a calculated one from the Materials Project"}, "ground_state": {"method": "r²SCAN", "program": "our DFT code", "energy_above_hull_meV_per_atom": 0, "magnetic_order": "none"}, "notes_on_the_results": {"notes": ["VASP then ran HSE06 on three of the defect's structures and on the perfect cell, with the atoms held. Those are the states that were stable in r²SCAN or might become so, and the hybrid hasn't tested any other charge. The valence-band top is the perfect cell's highest level, moved by r²SCAN's step from its k-point to the true top, and the gap of 8.3 eV is HSE06's by our DFT code.", "As the Fermi level rises through the gap, the defect's charge goes from +1 to 0, then −1. (+1/0) lies 0.50 eV above the valence-band top and 7.84 eV below the conduction-band bottom. (0/−1) lies 2.13 eV above the valence-band top and 6.21 eV below the conduction-band bottom.", "Counting from the valence-band top, the study from r²SCAN's energies, in the same gap, has (+1/0) at 0.66 eV; (0/−1) at 2.14 eV.", "At a charge of −1, it has 2 Sc at 2.15 Å and 1 F at 2.31 Å, and one F atom has moved 1.0 Å away from it. At a charge of 0, with one unpaired electron and 96% of the atoms' spin on two F, it has 1 F at 1.92 Å and 2 Sc at 2.31 Å, and one F atom has moved 0.9 Å away from it. At a charge of +1, it has 2 F at 1.70 to 1.73 Å, and one F atom has moved 0.8 Å towards it.", "In the study in r²SCAN, the last hole at a charge of +1 is bound hardly more deeply, if at all, than one that traps itself in the perfect crystal, which gains 1.97 eV with its self-interaction avoided. So it may belong or pass to the host, and that charge may not be stable. HSE06 often makes so wide a gap too narrow, by a few tenths of an eV or, in the widest, by over 2 eV, so levels may lie further from one edge or both than is given, and one just inside the true gap may be missed."], "on_the_method": {"known_error": "This sort of defect wasn't checked systematically, but donors' levels deeper than 0.1 eV were 0.3 eV from measured ones on average, and anion vacancies' 0.5 eV."}}, "run_times": {"this_property": ["Our DFT code, r²SCAN single point (10 atoms, 72 k-points): 8 s on 4 vCPUs (Intel Xeon).", "Our DFT code, HSE06 single point with band energies (10 atoms, 45 k-points, bands at 3 k-points): 15 s on 16 vCPUs (Intel Xeon).", "Our DFT code, r²SCAN single point with band energies (10 atoms, 175 k-points, bands at 4 k-points): 14 s on 4 vCPUs (Intel Xeon).", "Our DFT code, r²SCAN DFPT Γ-point phonons, permittivity and Born charges with their ground state (10 atoms, 72 k-points, further k-points of its own for the field's response): 17 s on 16 vCPUs (AMD EPYC).", "pydefect, finite-size charge corrections, 11 runs: 1 to 3 s each on 4 vCPUs (AMD EPYC), summing to 26 s.", "Its runs, timed or not, include those on the perfect crystal, and the semilocal search for the defect's structures."]}}